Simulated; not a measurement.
{"step": "Al(CH3CH(CH2)CH3)Cl2* → Al(CH3CH(CH2)CH3)Cl* + Cl*", "abbreviations": {"CH3CH(CH2)CH3": "isobutyl, C4H9"}, "face": "Ni₂Al₃(10-11)", "about": "Part of a network of reactions for the thermal atomic layer deposition of Ni2Al3 on itself. The slab was cut from the crystal at rev-vdW-DF2's lattice (a = 4.023, c = 4.895 Å), and is 8.5 Å thick, with its lowest 56% of atoms held and Al outermost. In rev-vdW-DF2 it had the lowest surface energy of 27 endings of 9 low-index faces that aren't polar, each in its smallest cell, at chemical potentials midway between those of the film's equilibria with its two neighbouring solids. In rev-vdW-DF2's tests of this slab with Cl, CO and an adatom, a finer k-mesh than the energies' moved an energy of adsorption by up to 0.01 eV (0.9%), a wider cell (where the site was the same) by 0.01 eV (0.9%), and more held layers by 0.04 eV (2.9%), where the percentages are of those energies' mean size.", "method": "Plane-wave PAW DFT in our DFT code. rev-vdW-DF2 made the structures and vibrations, from starts that learned potentials proposed, and r²SCAN+rVV10, optB88-vdW and RPBE are single points on those structures. optB88-vdW is close kin to rev-vdW-DF2, so their agreement shows little, and RPBE has no dispersion, so it binds large fragments too weakly. A star marks what is adsorbed. Each fragment is alone in its cell on a clean face, where a film that grows is crowded and rough. Energies are electronic, with no zero-point energy unless they say so. The slab is Al60Ni30, with its lowest 50 atoms held, in a cell of 1.21 nm² by 27.5 Å, with a dipole correction. Its k-mesh is 2×2 shifted for structures and 3×3 for energies, which are extrapolated from a Gaussian smearing of 0.2 eV. Each energy had a search for lower electronic states. rev-vdW-DF2's also tested for a magnet, and the other methods have spin only where it found one. Wavenumbers are with the slab held still, so by the reduced mass the stretch of a bond to one of its atoms is too low, by up to about half where that atom is much the lighter. Reactants and products are each at their lowest found, and apart, from runs that aren't among those timed here. Free molecules and solids were relaxed in rev-vdW-DF2 too, in cells and meshes of their own, and each method has one cutoff for them and the slab. Atoms count as bonded within 1.22 times the sum of their covalent radii plus 0.1 Å, and hollows of different stacking aren't told apart.", "search": "The learned potential PET-MAD began 18 scans and 40 guesses with the bonds half made, and refined the lowest, which it also tried at 24 other places. Another learned potential climbed from 32 copies of the lowest tops. DFT tried 4 of the lowest paths, and a lower one may exist. Moves between sites and conformers are taken to be faster than the step. One calculator jumped between all these structures, which is the likely cause of any warning on its trajectory's energy.", "known_errors": ["Against 15 barriers of small molecules on Ru, Rh, Ir and NiAl, derived from measurements (three are those of functionals that match molecular beams, one of them RPBE), the mean absolute error was 0.41 eV (46% of the mean size) in rev-vdW-DF2, 0.50 (55%) in r²SCAN+rVV10, 0.35 (39%) in optB88-vdW and 0.16 (18%) in RPBE. On average rev-vdW-DF2 put the 7 from the gas 0.56 eV (77%) too low, the 5 splittings on the surface 0.29 eV (31%) too low and the 3 recombinations 0.28 eV (22%) too high. In rev-vdW-DF2, 29 differences between them of over 0.2 eV (0.87 on average) were 58% off, and 86% had the right sign. So rev-vdW-DF2 missed our pass mark (0.2 eV and 25%, with differences under 50% off and 85% right in sign). RPBE met it. Trends between faces are barely tested. No measured case had a halogen, a precursor or a large ligand, or was on Mo or a silicide.", "In all 26 whole reactions that were checked against tabulated enthalpies (of metal halides, carbonyls and RuO₄), all four methods put the way from the gaseous precursor to the film too far uphill, by a mean 1.6 to 1.9 eV a molecule (47% to 57% of the mean size). Their spread doesn't show this error, and how it's shared among the steps is unknown.", "A random 162 steps were searched again on PET-MAD alone, about three times as hard and from another seed. In rev-vdW-DF2 its top was over 0.1 eV lower (about 14% of a typical barrier) in 24, and that much higher in 11. Only 10 of the lower ones were converged saddles that lead to the products, and those were at most 0.5 eV lower.", "As a test of the program alone, VASP made r²SCAN+rVV10 single points on the same structures for 1099 steps of smaller fragments without spin. Its barriers differed from our DFT code's by a mean 0.004 eV (0.6% of their mean size), and by at most 0.03."], "outcome": "The top is a saddle that was converged on DFT's forces, with a negative curvature along its mode. DFT relaxations from its two sides gave the structures before and after it. Those could stop at 0.05 eV/Å, so either may be a shelf and no true minimum.", "top_above_the_reactants_eV": {"rev-vdW-DF2": 0.39, "r²SCAN+rVV10": 0.47, "optB88-vdW": 0.4, "RPBE": 0.33, "range": "0.14 eV, 35% of their mean size (0.08 eV without RPBE)"}, "top_above_the_free_molecule_eV": {"rev-vdW-DF2": -2.11, "r²SCAN+rVV10": -2.13, "optB88-vdW": -2.23, "RPBE": -1.15, "range": "1.08 eV, 57% of their mean size (0.12 eV without RPBE)", "signs": "agree"}, "reaction_energy_eV": {"rev-vdW-DF2": 0.15, "r²SCAN+rVV10": 0.11, "optB88-vdW": 0.22, "RPBE": 0.12, "range": "0.11 eV, 73% of their mean size (0.11 eV without RPBE)", "signs": "agree"}, "rates": {"about": "By transition-state theory, at kT/h over the highest in free energy of the top and the two sides, with no tunnelling, diffusion or count of equivalent paths. Where two fragments meet, a constant is per site, and is to be multiplied by both coverages. The adsorbate's atoms vibrate harmonically on a rigid slab, with imaginary modes and those under 50 cm⁻¹ raised to that, which understates the entropy of what is loosely bound.", "°C": [200, 300, 400], "forward": {"rev-vdW-DF2_zero_point_change_to_the_top_eV": -0.02, "rev-vdW-DF2_prefactor_over_the_top_at_300_°C_per_s": "1.1e+13", "log10_rate_constant_per_s": {"rev-vdW-DF2": [9.0, 9.7, 10.3], "r²SCAN+rVV10": [8.2, 9.1, 9.7], "optB88-vdW": [9.0, 9.7, 10.2], "RPBE": [9.7, 10.3, 10.7], "range": [1.5, 1.2, 1.0], "range_without_RPBE": [0.8, 0.6, 0.6]}}, "backward": {"rev-vdW-DF2_zero_point_change_to_the_top_eV": 0.0, "rev-vdW-DF2_prefactor_over_the_top_at_300_°C_per_s": "4.8e+12", "log10_rate_constant_per_s": {"rev-vdW-DF2": [10.1, 10.5, 10.8], "r²SCAN+rVV10": [8.8, 9.5, 10.0], "optB88-vdW": [10.7, 11.0, 11.3], "RPBE": [10.4, 10.8, 11.1], "range": [1.9, 1.5, 1.3], "range_without_RPBE": [1.9, 1.5, 1.3]}}, "from_the_gas": {"about": "Of an ideal gas that is trapped at every collision, and then either leaves or takes this step, on 15 sites a nm².", "collisions_per_site_and_s_at_10_Pa": [6500.0, 5900.0, 5400.0], "log10_chance_per_collision": {"rev-vdW-DF2": [0.0, 0.0, 0.0], "r²SCAN+rVV10": [0.0, 0.0, 0.0], "optB88-vdW": [0.0, 0.0, 0.0], "RPBE": [0.0, 0.0, 0.0], "range": [0.0, 0.0, 0.0], "range_without_RPBE": [0.0, 0.0, 0.0]}}}, "in_rev-vdW-DF2": {"apart": {"Al(CH3CH(CH2)CH3)Cl2*": "Al to 1 Al; Cl to 1 Al (×2)", "Al(CH3CH(CH2)CH3)Cl*": "Al to 4 Al; Cl to 1 Al", "Cl*": "Cl to 2 Al"}, "along_the_path": {"before": {"eV_against_the_top_on_the_structures_mesh": -0.38, "parting_Al1–Cl15_Å": 2.36, "bonded": "Al to 1 Al; Cl to 1 Al (×2)"}, "top": {"eV_against_the_top_on_the_structures_mesh": 0.0, "parting_Al1–Cl15_Å": 3.43, "bonded": "Al to 2 Al; Cl to 1 Al (×2)"}, "after": {"eV_against_the_top_on_the_structures_mesh": -0.04, "parting_Al1–Cl15_Å": 4.03, "bonded": "Al to 2 Al; Cl to 1 Al (×2)"}}, "at_the_top": {"bonds_to_the_slab_Å": {"Al1–Al(s)": [2.51, 3.08], "Cl15–Al(s)": [2.22], "Cl16–Al(s)": [2.4]}, "own_bonds_Å": {"Al1–C2": 1.98, "C2–C5": 1.54, "C5–C7": 1.53, "C5–C11": 1.53, "Al1–Cl16": 2.35}, "bader_charge_e": -1.49, "bader_charges_e": {"Al1": 0.96, "C2": -0.68, "C5": 0.09, "C7": 0.01, "C11": 0.01, "Cl15": -0.85, "Cl16": -0.89}, "work_function_eV": {"clean": 3.87, "with_it": 4.12}, "largest_move_of_a_slab_atom_Å": 0.4, "wavenumbers_cm-1": "58i 31 48 53 60 72 76 83 114 141 178 211 236 263 267 292 340 363 479 587 656 787 898 939 944 996 1004 1153 1161 1180 1286 1313 1342 1360 1388 1423 1433 1441 1450 2868 2884 2902 2909 2952 2961 2973 2997 3001", "structure_Å": "Al1 0.00 0.00 2.39; C2 0.21 0.71 4.23; H3 -0.69 1.34 4.41; H4 0.12 -0.15 4.91; C5 1.48 1.52 4.56; H6 1.43 1.79 5.63; C7 1.56 2.82 3.75; H8 1.65 2.60 2.67; H9 2.43 3.42 4.05; H10 0.65 3.43 3.89; C11 2.74 0.67 4.35; H12 2.86 0.39 3.29; H13 2.70 -0.26 4.94; H14 3.65 1.22 4.65; Cl15 -3.42 -0.31 2.44; Cl16 0.13 -2.35 2.50; Al(s) 1.90 0.73 0.08; Al(s) -0.75 0.27 0.01; Al(s) -3.58 -0.63 0.24; Al(s) -0.20 -2.69 0.15"}}, "notes": ["No barrier was sought between the gas and its adsorbed state."], "run_times": ["a search for a fragment's poses with the learned potential PET-MAD (106 atoms): 1,016 s on 16 vCPUs (AMD EPYC).", "a search for a step's saddles with the learned potential PET-MAD (106 atoms): 746 s on 16 vCPUs (AMD EPYC).", "rev-vdW-DF2 search for a saddle and its ends in our DFT code, with the learned potential PET-MAD choosing the steps, 2 runs (106 atoms): 499 to 605 s each on 16 vCPUs (AMD EPYC, Intel Xeon).", "rev-vdW-DF2 relaxation of a slab in our DFT code (90 atoms): 31 s on 16 vCPUs (AMD EPYC).", "rev-vdW-DF2 single point on a slab in our DFT code, with a search for lower electronic states, 3 runs (90 to 106 atoms): 22 to 587 s each on 16 vCPUs (AMD EPYC, Intel Xeon).", "r²SCAN+rVV10 single point on a slab in our DFT code, with a search for lower electronic states, 2 runs (90 to 106 atoms): 209 to 219 s each on 16 vCPUs (Intel Xeon).", "optB88-vdW single point on a slab in our DFT code, with a search for lower electronic states, 2 runs (90 to 106 atoms): 65 to 123 s each on 16 vCPUs (AMD EPYC, Intel Xeon).", "RPBE single point on a slab in our DFT code, with a search for lower electronic states, 2 runs (90 to 106 atoms): 64 to 205 s each on 16 vCPUs (AMD EPYC, Intel Xeon).", "searches for saddles and their ends with a learned potential, and not DFT (106 atoms): 18 s on one shared H100.", "rev-vdW-DF2 force constants of an adsorbate by finite differences in our DFT code, 3 runs (106 atoms): 571 to 653 s each on 16 vCPUs (AMD EPYC, Intel Xeon)."]}